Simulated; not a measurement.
{"formula": "LiVRuSi", "space_group": "F-43m", "property": "spin–orbit splittings at the band edges", "method": {"name": "r²SCAN with spin–orbit coupling", "program": "dft", "known_error": "In our tests on 11 semiconductors with no atom heavier than tellurium, r²SCAN's split-off energies were typically 5% under the measured ones (in Carrier and Wei, arXiv:cond-mat/0403409), while its gaps are usually too narrow, and its spin splittings have had only one test against measurement (Sakano et al., arXiv:1205.3005)."}, "notes": ["The bands, and so the gap, were made self-consistent with spin–orbit coupling, with no atom moved.", "The remaining notes are on the crystal's structure and ground state.", "In an intermetallic compound, boride, carbide or silicide of a transition metal, the gap in r²SCAN can be too wide as well as too narrow."], "structure": {"cell": {"a": 5.821}, "sites": [["Li", "4a", 0, 0, 0], ["V", "4c", 0.25, 0.25, 0.25], ["Ru", "4b", 0.5, 0.5, 0.5], ["Si", "4d", 0.75, 0.75, 0.75]], "relaxed_in": "r²SCAN", "starting_structure": "a calculated one from the Open Quantum Materials Database"}, "values": {"r²SCAN_gap_without_the_coupling_eV": 0.34, "r²SCAN_gap_with_the_coupling_eV": 0.34, "valence_top_at": "L", "conduction_bottom_at": "X", "valence_spin_splitting_meV": 0, "valence_spin_splitting_coefficient_α_eV_Å": "under 0.05", "conduction_spin_splitting_meV": 0, "conduction_spin_splitting_coefficient_α_eV_Å": "under 0.05"}, "ground_state": {"method": "r²SCAN", "program": "dft", "energy_above_hull_meV_per_atom": 9, "magnetic_order": "none"}, "notes_on_the_results": {"notes": ["Without the coupling, neither edge is a threefold level that lies clear of the other bands, so no split-off energy is given.", "Spins at the valence edge: the band's two branches lie within 1 meV of each other. Near L they have no splitting that is linear in k, or one with a coefficient under 0.05 eV Å. The fit gives about 0.010, which is too small to be resolved here.", "Spins at the conduction edge: the band's two branches lie within 1 meV of each other. Near X they have no splitting that is linear in k, or one with a coefficient under 0.05 eV Å. The fit gives about 0.021, which is too small to be resolved here."]}, "run_times": {"this_property": ["r²SCAN+SOC single point with band energies (4 atoms, 7×7×7 k-mesh, with a search for the band edges over many further k-points): 5 s on 4 vCPUs (AMD EPYC)."]}}